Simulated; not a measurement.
{"formula": "Na2GeSe3", "space_group": "P2_1/c", "property": "spin–orbit splittings at the band edges", "method": {"name": "r²SCAN with spin–orbit coupling", "program": "dft", "known_error": "In our tests on 11 semiconductors with no atom heavier than tellurium, r²SCAN's split-off energies were typically 5% under the measured ones (in Carrier and Wei, arXiv:cond-mat/0403409), while its gaps are usually too narrow, and its spin splittings have had only one test against measurement (Sakano et al., arXiv:1205.3005)."}, "notes": ["The bands, and so the gap, were made self-consistent with spin–orbit coupling, with no atom moved.", "The crystal has an inversion, which with time reversal keeps every level twofold, so no band's spins are split.", "The remaining notes are on the crystal's structure and ground state.", "The gap in r²SCAN+rVV10 is typically 20 to 30% too narrow, by our tests."], "caution": "The crystal's structure or ground state is in some doubt; see the notes after the results.", "values": {"r²SCAN_gap_without_the_coupling_eV": 2.19, "r²SCAN_gap_with_the_coupling_eV": 2.15, "valence_top_at": "Γ", "conduction_bottom_at": "Γ", "valence_spin_splitting_meV": 0, "valence_spin_splitting_coefficient_α_eV_Å": 0, "conduction_spin_splitting_meV": 0, "conduction_spin_splitting_coefficient_α_eV_Å": 0}, "measured": ["Measured: band gap 2.6 eV (absorption edge in optical transmission)."], "structure": {"cell": {"a": 7.046, "b": 15.968, "c": 6.041, "beta": 113.84}, "sites": [["Na", "4e", 0.0674, 0.1662, 0.0269], ["Na", "4e", 0.2774, 0.5251, 0.1652], ["Ge", "4e", 0.4671, 0.1688, 0.6527], ["Se", "4e", 0.116, 0.1463, 0.5508], ["Se", "4e", 0.3054, 0.5597, 0.6651], ["Se", "4e", 0.4515, 0.6917, 0.1924]], "relaxed_in": "r²SCAN+rVV10", "starting_structure": "a calculated one from the Materials Project"}, "ground_state": {"method": "r²SCAN+rVV10", "program": "dft", "energy_above_hull_meV_per_atom": 0, "magnetic_order": "none"}, "notes_on_the_results": {"notes": ["Without the coupling, neither edge is a threefold level that lies clear of the other bands, so no split-off energy is given.", "The remaining notes are on the crystal's structure and ground state.", "Learned potentials relaxed some other structures of this formula and put them higher, and DFT didn't calculate them, so one may still be lower."]}, "run_times": {"this_property": ["r²SCAN single point, 2 runs (24 atoms): 16 s (20 k-points) and 53 s (72 k-points) on 4 vCPUs.", "r²SCAN single point with band energies (24 atoms, 20 k-points, bands at 57 k-points): 17 s on 16 vCPUs (AMD EPYC).", "r²SCAN single point with band energies (24 atoms, 20 k-points, bands at 15 k-points): 35 s on 4 vCPUs (Intel Xeon 6975P-C).", "r²SCAN+SOC single point with band energies (24 atoms, 20 k-points, with a search for the band edges over many further k-points): 34 s on 16 vCPUs (AMD EPYC).", "Together these used 21 vCPU-minutes."]}}